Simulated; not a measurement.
{"formula": "RbAg2F7", "space_group": "C2/c", "property": "spin–orbit splittings at the band edges", "method": {"name": "r²SCAN with spin–orbit coupling", "program": "dft", "known_error": "In our tests on 11 semiconductors with no atom heavier than tellurium, r²SCAN's split-off energies were typically 5% under the measured ones (in Carrier and Wei, arXiv:cond-mat/0403409), while its gaps are usually too narrow, and its spin splittings have had only one test against measurement (Sakano et al., arXiv:1205.3005)."}, "notes": ["The bands, and so the gap, were made self-consistent with spin–orbit coupling, with no atom moved.", "The crystal has an inversion, which with time reversal keeps every level twofold, so no band's spins are split.", "Coordinates of k are in the reciprocal axes of the conventional cell.", "The remaining notes are on the crystal's structure and ground state.", "In our tests on oxides and fluorides of Cu or Ag that is beyond divalent, the gap in r²SCAN was typically 45 to 65% narrower than HSE06's, which may itself be too wide."], "structure": {"cell": {"a": 10.968, "b": 10.401, "c": 6.689, "beta": 120.04}, "sites": [["Rb", "4e", 0, 0.1893, 0.25], ["Ag", "8f", 0.1873, 0.3983, 0.8609], ["F", "4e", 0, 0.6856, 0.25], ["F", "8f", 0.1314, 0.0306, 0.0374], ["F", "8f", 0.1304, 0.4505, 0.4559], ["F", "8f", 0.245, 0.2433, 0.7737]], "relaxed_in": "r²SCAN", "starting_structure": "a guess, made by putting other elements into another crystal's structure, and relaxing or resizing it with learned potentials"}, "values": {"r²SCAN_gap_without_the_coupling_eV": 1.41, "r²SCAN_gap_with_the_coupling_eV": 1.4, "valence_top_at": "Γ", "conduction_bottom_at": "near k = (0.5, 0, −0.05)", "valence_spin_splitting_meV": 0, "valence_spin_splitting_coefficient_α_eV_Å": 0, "conduction_spin_splitting_meV": 0, "conduction_spin_splitting_coefficient_α_eV_Å": 0}, "ground_state": {"method": "r²SCAN", "program": "dft", "energy_above_hull_meV_per_atom": 0, "magnetic_order": "none"}, "notes_on_the_results": {"notes": ["Without the coupling, neither edge is a threefold level that lies clear of the other bands, so no split-off energy is given."]}, "run_times": {"this_property": ["r²SCAN+SOC single point with band energies (20 atoms, 36 k-points, with a search for the band edges over many further k-points): 29 s on 16 vCPUs (Intel Xeon)."]}}